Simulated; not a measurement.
{"formula": "KH2PO3S", "space_group": "Cm", "property": "large polarons", "method": {"name": "r²SCAN, by Fröhlich's model and Feynman's solution of it, from the band masses, the Born charges and the vibrations at Γ", "program": "dft", "known_error": "In our tests on six simple semiconductors and halides, the electrons' coupling lay within 20% of the value that follows from measurements in five (listed by Devreese, arXiv:cond-mat/0004497) and was half of it in CuCl (whose measured phonon we took from memory), and holes, edges of d or f bands and compounds of Pb, Bi or Po weren't tested."}, "notes": ["Masses are in electron masses, at the polar phonons' energy from each band edge, and α is the Fröhlich coupling. The model leaves out short-range forces, which can trap a carrier whatever its α.", "Here k is in the reciprocal vectors of the cell that is given.", "The remaining notes are on the crystal's structure and ground state.", "The gap in r²SCAN is typically 20 to 30% too narrow, by our tests."], "values": {"electron_frohlich_coupling": 2.58, "electron_polaron_binding_meV": 143, "electron_polaron_mass_m_e": 0.78, "hole_frohlich_coupling": 10.3, "hole_polaron_binding_meV": null, "hole_polaron_mass_m_e": null, "mean_longitudinal_polar_phonon_meV": 53}, "structure": {"cell": {"a": 6.51, "b": 6.311, "c": 5.925, "beta": 109.51}, "sites": [["K", "2a", 0, 0, 0], ["H", "4b", 0.1734, 0.1906, 0.5808], ["P", "2a", 0.5003, 0, 0.5001], ["O", "2a", 0.2612, 0, 0.4854], ["O", "4b", 0.1133, 0.305, 0.6627], ["S", "2a", 0.5461, 0, 0.1871]], "relaxed_in": "r²SCAN", "starting_structure": "a measured one from the Crystallography Open Database"}, "ground_state": {"method": "r²SCAN", "program": "dft", "energy_above_hull_meV_per_atom": 0, "magnetic_order": "none"}, "notes_on_the_results": {"notes": ["ε∞ is 2.62 and ε₀ is 5.82, and 1/ε∞ − 1/ε₀, as a mean over directions, is 0.208. The longitudinal polar modes that screen most lie between 13 and 328 meV. One mean stands for them only roughly.", "Electrons, at Γ: the conductivity mass is 0.46, and α uses ⟨√m⟩² = 0.46. Summed over the polar modes, α is 2.58, and with a mean phonon of 54 meV the length √(ħ/2mω) is 12.5 Å. The polaron is bound by 143 meV, and its mass is 0.78.", "Holes, at a point near k = (0, 0.24, 0.5): the conductivity mass is 7.9, and α uses ⟨√m⟩² = 7.4. Summed over the polar modes, α is 10.31, and with a mean phonon of 54 meV the length √(ħ/2mω) is 3.1 Å. The polaron is bound by 763 meV, and its mass is 1100. The polaron's binding and mass count as no value, since so strongly coupled a carrier may well trap itself and hop, which a large polaron's model doesn't describe. Many carriers would lie further from the edge than the band was followed, so the conductivity mass and the polaron's mass are rough.", "Each band within 0.12 eV of an edge is calculated out to 0.4 Å⁻¹ from it, and interpolated smoothly between the calculated directions. The conductivity mass is from the carriers' mean squared speed in those bands, by Boltzmann's weights. Their kT is set to two fifths of the phonons' energy, so that a parabolic band's current would be carried at that energy.", "For the coupling and the range of masses, a band is taken as a parabola in each direction, which understates α and the polaron's mass where it flattens further out. Where it doesn't reach the phonons' energy, the parabola is fitted where it comes nearest to that, and is rough. In the coupling, a split-off band counts by its Boltzmann factor at 300 K, or is left out if it's over 0.04 eV away and flat in some direction. A polaron's mass is the conductivity mass times the factor that Feynman's whole solution gives for the ellipsoid that best fits its band."]}, "run_times": {"this_property": ["r²SCAN DFPT Γ-point phonons, permittivity and Born charges with their ground state (8 atoms, 100 k-points, further k-points of its own for the field's response): 14 s on 16 vCPUs (AMD EPYC).", "r²SCAN single point with band energies, 3 runs (8 atoms, 100 k-points): from 6 s (bands at 1 k-point) to 15 s (bands at 197 k-points) on 4 vCPUs (AMD EPYC), summing to 31 s.", "Together these used 5.8 vCPU-minutes."]}}